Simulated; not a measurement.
{"formula": "CuMgPtO4", "space_group": "Imma", "property": "relaxed structure and formation energy", "method": {"name": "r²SCAN", "program": "our DFT code", "known_error": "On oxides and halides in our tests, it missed measured formation enthalpies by 0.07 eV per atom and volumes by 1% on average. Its competing phases and elements may have used any of our builds. Put on one zero, their energies agreed within 0.13 meV per atom in nine of ten, but about one magnetic run in fifty ended in another state."}, "notes": ["A learned potential took the relaxation's first steps, and DFT finished it. No distortion of lower symmetry was looked for, except any that an order of spins or orbitals brings, so the crystal may be unstable against one.", "The values with spin–orbit coupling rest on a further run, with no atom moved and the spins started along c. All the others leave it out. In our tests on six compounds, our DFT code and VASP differed by 0.01 eV per atom on average in the coupling's effect on the formation energy.", "The hull is built from a list of measured and predicted phases of these elements, in the same method. Most of those were relaxed by a learned potential and then loosely by DFT, which in a few left the potential's cell as it was.", "In our tests the cohesive energies of 22 transition metals missed by 0.4 eV per atom on average, and a compound carries its elements' errors in proportion.", "A label such as O1 counts that element's sites, in the structure's order.", "The formation energy is relative to fcc Cu, hcp Mg, fcc Pt and O₂ molecules.", "Our list of phases has no other structure of this formula, so none was compared.", "r²SCAN binds monovalent Cu in oxides too weakly against divalent Cu and the metal, by about 0.1 eV for each Cu atom in our test against measurement. So it makes Cu₂O unstable against CuO and Cu, though the real one is stable.", "Its gap is called direct or indirect in the zone of the magnetic cell, which is twice as large as the crystal's primitive cell and folds its bands.", "r²SCAN can choose the wrong magnetic order, or give one to a crystal that really has none."], "caution": "Some of these results are doubtful; see the notes after them.", "structure": {"cell": {"a": 5.781, "b": 6.088, "c": 8.937}, "sites": [["Cu", "4c", 0.25, 0.25, 0.25], ["Mg", "4e", 0, 0.25, 0.6591], ["Pt", "4a", 0, 0, 0], ["O", "8h", 0, 0.0328, 0.2256], ["O", "8i", 0.2265, 0.25, 0.9744]], "relaxed_in": "r²SCAN", "before_relaxation": {"source": "a calculated one from the Alexandria database", "space_group": "Imma", "cell": {"a": 5.831, "b": 6.166, "c": 9.096}, "sites": [["Cu", "4c", 0.25, 0.25, 0.25], ["Mg", "4e", 0, 0.25, 0.6617], ["Pt", "4a", 0, 0, 0], ["O", "8h", 0, 0.033, 0.224], ["O", "8i", 0.2268, 0.25, 0.972]]}}, "values": {"formation_energy_eV_per_atom": -1.325, "energy_above_hull_meV_per_atom": 46, "cohesive_energy_eV_per_atom": 4.56, "band_gap_eV": 1.45, "gap_is_direct": false, "least_direct_gap_eV": 1.56, "density_g_per_cm3": 7.33, "volume_Å3_per_atom": 11.23, "magnetic_order": "antiferromagnetic", "kind_of_order_is_decided_in_this_method": true, "net_moment_μB_per_formula_unit": 0.0, "formation_energy_with_spin_orbit_eV_per_atom": -1.338, "band_gap_with_spin_orbit_eV": 1.43, "dimensions_of_bonding": 3, "is_polar": false, "nearest_neighbours_Å": {"Cu–O": 1.97, "Mg–O": 1.98, "Pt–O": 2.02}, "neighbours": {"Cu": "6 O (4 at 1.97 and 2 at 2.47 Å) [CuO₆ octahedron, uneven bonds, angles 81 to 99°]", "Mg": "4 O (2 at 1.98 and 2 at 2.01 Å) [MgO₄ tetrahedron, angles 106 to 118°]", "Pt": "6 O (4 at 2.02 and 2 at 2.03 Å) [PtO₆ octahedron, angles 81 to 99°]", "O1": "2 Cu at 1.97 Å, 1 Mg at 2.01 Å and 1 Pt at 2.03 Å", "O2": "1 Mg at 1.98 Å, 2 Pt at 2.02 Å and 1 Cu at 2.47 Å"}, "shortest_distances_of_other_pairs_Å": {"Cu–Cu": 2.89, "Pt–Pt": 3.04, "Cu–Pt": 3.07, "Mg–Mg": 3.32, "Mg–Pt": 3.41, "Cu–Mg": 3.47}, "lowest_mixture_of_other_formulas": [{"formula": "CuMgPt2O6", "space_group": "Cmmm", "share_of_atoms": 0.476, "formation_energy_eV_per_atom": -1.164, "structure_is_by_analogy": true}, {"formula": "Mg2PtO4", "space_group": "C2", "share_of_atoms": 0.333, "formation_energy_eV_per_atom": -2.009, "structure_is_by_analogy": true}, {"formula": "CuO", "space_group": "C2/c", "share_of_atoms": 0.191, "formation_energy_eV_per_atom": -0.771, "structure_is_from": "the Materials Project"}], "energy_above_that_mixture_meV_per_atom": 46}, "notes_on_the_results": {"notes": ["Through its 6 O, Cu shares edges with 2 Cu and 4 Pt, and corners with 6 Mg. Through its 4 O, Mg shares corners with 6 Cu and 6 Pt. Through its 6 O, Pt shares edges with 4 Cu and 2 Pt, and corners with 6 Mg.", "Without a U, the gap in r²SCAN of a compound with moments on an open d shell can be several times too narrow."]}, "run_times": {"relaxation_and_ground_state": ["The learned potential PET-MAD, first guess at the structure, which DFT may not use (14 atoms): 10 s on 4 vCPUs (AMD EPYC).", "Our DFT code, r²SCAN single point, 5 runs (14 atoms): from 10 s (5×5×5 k-mesh, light settings) to 16 s (5×5×5 k-mesh, spin-polarised, light settings) on 4 vCPUs (AMD EPYC), summing to 66 s.", "Our DFT code, r²SCAN single point, 11 runs (spin-polarised): from 10 s (14 atoms, 245 k-points) to 32 s (28 atoms, 180 k-points) on 16 vCPUs (AMD EPYC), summing to 3.3 min.", "Our DFT code, r²SCAN relaxation, 2 runs (spin-polarised): 14 s (14 atoms, 5×5×5 k-mesh, 6 steps) and 15 s (28 atoms, 30 k-points, 5 steps) on 16 vCPUs (AMD EPYC).", "Our DFT code, r²SCAN single point with band energies, 3 runs (28 atoms, spin-polarised): from 13 s (24 k-points, bands at 13 k-points) to 68 s (180 k-points, bands at 78 k-points) on 16 vCPUs (AMD EPYC), summing to 1.9 min.", "Our DFT code, r²SCAN+SOC single point with band energies (28 atoms, 24 k-points, bands at 13 k-points): 37 s on 16 vCPUs (AMD EPYC).", "Together these used 1.8 vCPU-hours."]}}